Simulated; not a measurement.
{"formula": "Ba3MgRuIrO9", "space_group": "P-3m1", "property": "core-level shift in X-ray photoemission", "of": {"line": "Ir 4f", "reference": "iridium, in space group 225"}, "method": {"name": "r²SCAN without spin–orbit coupling, with a core electron taken out of one atom in a supercell of 180 atoms, and the valence electrons relaxed (ΔSCF). Our own script subtracts the reference crystal's result", "program": "VASP 6.6.1, with our DFT code and pydefect 0.10.1 for a charged supercell's images", "known_error": "Our only tests on magnets were ten lines of Fe, Co, Ni, NiO, Co₃Sn₂S₂, CuBi₂O₄ and VN (to which r²SCAN gives moments), of which divalent Cu's lay 1.5 eV below the measured one, and the others from 0.7 below to 0.4 above, while in ionic oxides without moments most lines were about 1 eV too high."}, "notes": ["The hole leaves the supercell charged. The screening part includes a correction of +0.09 eV for its periodic images, with the electrons' permittivity of 8.4 to 38.8 that our DFT code gives in PBEsol+U.", "Counted from the valence band's top, as the known error's measurements of such crystals are too, a shift tells as much of that top as of the atom's charge. Counted from the Fermi level, as most spectra are, the line would lie higher by up to that top's real distance from the conduction band. The top is r²SCAN's, whose error differs between kinds of state, so a small shift between two crystals with unlike tops may be the functional's.", "A positive shift is a higher binding energy than the reference's. The initial-state part is from the level's depth in the ground state, and the screening part is positive where the hole is screened less well than in the reference. Satellites, vibrations and surfaces are left out.", "The level's depth is from the crystal's own cell, and the screening part from two runs of the supercell with the same settings, with the hole and without. There the hole's atom is a species of its own, and the others may have softer PAW files.", "The reference was calculated at its measured structure.", "The remaining notes are on the crystal's structure and ground state.", "With spin–orbit coupling a gap in r²SCAN is usually too narrow, so it needn't be nearer the real one than the gap without.", "The magnetic orders were compared without spin–orbit coupling, which is strong on Ru and Ir, and can change which is lowest.", "r²SCAN can choose the wrong magnetic order, or give one to a crystal that really has none."], "caution": "Some of these results are doubtful; see the notes after them.", "values": {"binding_energy_shift_eV": null, "counted_from": "the valence band's top", "reference_counted_from": "the Fermi level"}, "structure": {"cell": {"a": 5.773, "c": 14.212}, "sites": [["Ba", "2c", 0, 0, 0.2488], ["Ba", "2d", "1/3", "2/3", 0.0883], ["Ba", "2d", "1/3", "2/3", 0.41], ["Mg", "1a", 0, 0, 0], ["Mg", "1b", 0, 0, 0.5], ["Ru", "2d", "1/3", "2/3", 0.6531], ["Ir", "2d", "1/3", "2/3", 0.8448], ["O", "6i", 0.1717, 0.8283, 0.583], ["O", "6i", 0.1709, 0.8291, 0.9181], ["O", "6i", 0.484, 0.516, 0.7498]], "relaxed_in": "r²SCAN", "starting_structure": "a calculated one from the Materials Project"}, "ground_state": {"method": "r²SCAN", "program": "our DFT code", "energy_above_hull_meV_per_atom": 3, "magnetic_order": "antiferromagnetic"}, "notes_on_the_results": {"notes": ["Without any hole, VASP's electrons ended with other moments or a much narrower gap, and so not in the crystal's own state. These numbers are that other state's, and aren't counted as this crystal's values.", "These are the figures that aren't counted. Ir: 61.72 eV, which is 0.92 higher than in iridium: +1.18 from the level's depth in the ground state, and −0.26 from the screening of the hole.", "The spins were started in the crystal's antiferromagnetic order. The reference, iridium, is calculated with no moments allowed, so any shift includes what the moments themselves do. The calculated moment on Ir, if it is real, would split the line into a multiplet. That is left out, since the level is averaged over both spins, so a spectrum's tallest peak may lie elsewhere. With the hole, the moments of other atoms changed markedly, which they may have no time to do in photoemission, so the energy may be too low.", "The remaining notes are on the crystal's structure and ground state.", "In its magnetic order, a distortion strains the crystal by up to 0.4% and shifts atoms by up to 0.02 Å, which is averaged out in the structure that is given.", "Without a U, the gap in r²SCAN of a compound with moments on an open d shell can be several times too narrow."]}, "run_times": {"this_property": ["Our DFT code, PBEsol+U DFPT permittivity and Born charges with their ground state (60 atoms, 36 k-points, further k-points of its own for the field's response, spin-polarised): 15 min on 16 vCPUs (AMD EPYC).", "pydefect, image-charge correction: 2 s on 4 vCPUs (AMD EPYC).", "Its runs, timed or not, include those on its reference."]}}